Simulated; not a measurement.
{"formula": "CoRh5Ir2", "space_group": "I4/mmm", "property": "plasma frequency and Fermi velocity", "method": {"name": "r²SCAN", "program": "The DFT code and BoltzTraP2 26.3.1", "known_error": "In our tests on 28 metals, its plasma frequencies missed the measured ones by 13% in the median and were mostly too high, most of all in the magnets Fe and FeSn, at 1.7 and 2.6 times the measured."}, "notes": ["BoltzTraP2 interpolated the bands from 15806 irreducible k-points. The sums over the Fermi surface are at 300 K, without spin–orbit coupling, averaged over magnetic domains. The plasma frequency is Drude's, unscreened. All electrons are taken to have one mean free path λ, which isn't calculated. Correlations that make electrons heavier are left out.", "These are the figures of the magnetic order that is given, and can change much with that order.", "The remaining notes are on the crystal's structure and ground state.", "r²SCAN puts the magnetic metals Cr, Fe and Co too low in energy beside many of their compounds, so one that has been made can seem unstable, most of all where that element is among its competing phases.", "r²SCAN can give a metal moments that are too large, or that the real one lacks, and can choose the wrong order."], "values": {"plasma_frequency_eV": 4.72, "rms_fermi_velocity_1e5_m_per_s": 3.41, "resistivity_times_mean_free_path_1e-16_ohm_m2": 8.31, "lowest_plasma_frequency_eV": 4.65, "highest_plasma_frequency_eV": 4.75, "resistivity_times_mean_free_path_along_best_axis_1e-16_ohm_m2": 8.27, "resistivity_times_mean_free_path_along_worst_axis_1e-16_ohm_m2": 8.37}, "structure": {"cell": {"a": 3.797, "c": 15.084}, "sites": [["Co", "2a", 0, 0, 0], ["Rh", "2b", 0, 0, 0.5], ["Rh", "8g", 0, 0.5, 0.1238], ["Ir", "4e", 0, 0, 0.2493]], "relaxed_in": "r²SCAN", "starting_structure": "a calculated one from the Alexandria database"}, "ground_state": {"method": "r²SCAN", "program": "dft", "energy_above_hull_meV_per_atom": 38, "magnetic_order": "antiferromagnetic"}, "notes_on_the_results": {"notes": ["The plasma frequency is 4.75 eV in the ab plane and 4.65 along c, with a root mean square of 4.72. On their own k-mesh, these sums have 0.99 states per eV and atom at the Fermi level.", "The resistivity times λ is 8.27 × 10⁻¹⁶ Ω m² in the ab plane and 8.37 along c, with a harmonic mean of 8.31."]}, "run_times": {"this_property": ["r²SCAN single point with band energies, 81 runs (16 atoms, 450 k-points, spin-polarised): from 64 s (bands at 112 k-points) to 2.6 min (bands at 330 k-points) on 16 vCPUs, summing to 2.2 h.", "BoltzTraP2, band interpolation and Boltzmann transport, 4 runs (16 atoms): from 8 s (30 bands, 112 irreducible k-points) to 24 s (32 bands, 1,897 irreducible k-points) on 4 vCPUs (AMD EPYC), summing to 66 s.", "BoltzTraP2, band interpolation and Boltzmann transport, 2 runs (16 atoms, 32 bands): 2.2 min (5,538 irreducible k-points) and 14 min (15,806 irreducible k-points) on 32 vCPUs (AMD EPYC).", "Together these used 43 vCPU-hours."]}}